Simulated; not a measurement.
{"formula": "K5NpO6", "space_group": "C2/m", "property": "effective masses", "method": {"name": "r²SCAN without spin–orbit coupling or phonons, as the bare bands' conductivity masses, averaged over each edge's carriers at 300 K", "program": "The DFT code and BoltzTraP2 26.3.1"}, "notes": ["A carrier's mass is the harmonic mean over directions.", "The distance to the next band is the least at one k-point, among the states within 0.1 eV of the edge.", "A density-of-states mass gives the effective density of states at 300 K, and can lie under the conductivity mass where a band isn't parabolic.", "Values are capped at 50 mₑ. A heavier mass is only rough, and the interpolation's noise can make it far too light.", "In reality an actinide's 5f bands are much changed by spin–orbit coupling and by correlation, which are left out, so the figures for any edge that is made of them are only a rough guide.", "Coordinates of k are in the reciprocal axes of the conventional cell.", "The remaining notes are on the crystal's structure and ground state.", "Where empty 5f levels set the gap, that in r²SCAN can be far narrower than a hybrid functional's, and we haven't tested it against measurement.", "With spin–orbit coupling a gap in r²SCAN is usually too narrow, so it needn't be nearer the real one than the gap without."], "caution": "Some of these results are doubtful; see the notes after them.", "structure": {"cell": {"a": 6.505, "b": 11.114, "c": 6.352, "beta": 110.52}, "sites": [["K", "2a", 0, 0, 0], ["K", "4g", 0, 0.3294, 0], ["K", "4h", 0, 0.1659, 0.5], ["Np", "2d", 0, 0.5, 0.5], ["O", "4i", 0.3132, 0, 0.6952], ["O", "8j", 0.1953, 0.3707, 0.7014]], "relaxed_in": "r²SCAN", "starting_structure": "a calculated one from the Alexandria database"}, "values": {"electron_mass_mₑ": "over 50", "electron_masses_by_direction_mₑ": {"along [10−1]": "over 50", "along b": "over 50", "at 2° from [101]": "over 50"}, "electron_density_of_states_mass_mₑ": 41, "effective_density_of_conduction_states_at_300_K_per_cm3": 6.5e+21, "conduction_bottom_at": "zone-boundary point k = (0, 1, 0.5)", "distance_to_the_next_conduction_band_eV": 0.9, "hole_mass_mₑ": 9.6, "hole_masses_by_direction_mₑ": {"at 10° from a": 7.4, "along b": 7.5, "at 10° from the normal to the ab plane": 22}, "hole_density_of_states_mass_mₑ": 12, "effective_density_of_valence_states_at_300_K_per_cm3": 1.1e+21, "valence_top_at": "zone-boundary point k = (0, 0, 0.5)", "distance_to_the_next_valence_band_eV": 0.01}, "ground_state": {"method": "r²SCAN", "program": "dft", "energy_above_hull_meV_per_atom": 0, "magnetic_order": "none"}, "notes_on_the_results": {"notes": ["Electrons, whose edge lies at the zone-boundary point k = (0, 1, 0.5): 720 mₑ along [10−1], 760 along b and 850 at 2° from [101], with a harmonic mean of 770. Their density-of-states mass, with all bands and valleys, is 40.8 mₑ. At the edge's own wavevector, the next band lies 0.97 eV higher. Among the states within 0.1 eV of the edge, that vertical distance falls to about 0.90 eV.", "With spin–orbit coupling the valence top is at Γ, so the holes' masses may differ from these.", "The gap of these bands, 1.61 eV, is well under HSE06's with spin–orbit coupling, 2.96, so their edges may be other states than the real ones, or have other shapes."], "on_the_method": {"known_error": "We have no test on bands as narrow as its electrons' and holes', whose masses depend strongly on the functional, and whose real carriers often hop as small polarons."}}, "run_times": {"this_property": ["r²SCAN single point with band energies, 4 runs (12 atoms, 40 k-points): from 7 s (bands at 88 k-points) to 12 s (bands at 301 k-points) on 16 vCPUs (AMD EPYC), summing to 41 s.", "r²SCAN single point with band energies (12 atoms, 40 k-points, bands at 1 k-point): 7 s on 4 vCPUs (AMD EPYC).", "BoltzTraP2, band interpolation and Boltzmann transport (12 atoms, 7 bands, 349 irreducible k-points): 6 s on 4 vCPUs (Intel Xeon).", "Together these used 12 vCPU-minutes."]}}